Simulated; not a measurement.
{"formula": "LaRhSi", "space_group": "P2_13", "property": "optical response and colour of a metal", "method": {"name": "r²SCAN", "program": "dft", "known_error": "In our tests on 21 metals, its reflectance near 633 nm missed the measured one by 4 percentage points in the median, but by 19 to 28 in copper, TiN and AuAl₂, and in an earlier test by 38 in VN."}, "notes": ["The spectrum is that of independent particles, without local fields or spin–orbit coupling. The free electrons' damping isn't calculated, but taken as 0.1 eV. The transitions between bands are smeared by 0.1 eV, and their lifetimes, which would smooth peaks and dips, are left out.", "A reflectance is a flat surface's at normal incidence, and the colour is that of its mirror reflection in daylight. They and ε are means over polarisations. The film is free-standing and has that mean ε, and the sunlight is AM1.5G. The sphere is far smaller than the wavelength, and a value for a range is a mean over photon energy. The dip is the lowest clear local minimum from 390 to 750 nm, and its place is only rough.", "r²SCAN misplaces the f levels of La, so the transitions from or to them are unreliable.", "The lowest plasmon is taken as the first energy at which ε₁ rises through zero with an ε₂ under 2, or under 5 if that zero is sharp. The strongest peak of energy loss can lie far higher. Over 8 eV ε₁ often grazes zero, so the plasmon can be many eV wide, and another zero could have counted. Its energy hasn't been tested against measurement."], "structure": {"cell": {"a": 6.392}, "sites": [["La", "4a", 0.1113, 0.1113, 0.1113], ["Rh", "4a", 0.8281, 0.8281, 0.8281], ["Si", "4a", 0.4099, 0.4099, 0.4099]], "relaxed_in": "r²SCAN", "starting_structure": "a calculated one from the Materials Project"}, "values": {"unscreened_plasma_energy_of_free_electrons_eV": 2.23, "lowest_plasmon_eV": 13.73, "interband_onset_eV": null, "reflectance_percent": {"450 nm": 45, "550 nm": 52, "633 nm": 57, "650 nm": 57}, "permittivity_at_633_nm": {"ε1": -2.4, "ε2": 22}, "dip_in_reflectance": {"wavelength_nm": 420, "reflectance_percent": 43}, "interband_ε2": {"0.5 eV": 44, "0.75 eV": 32, "1 eV": 31, "1.25 eV": 36, "1.5 eV": 32, "2 eV": 21, "3 eV": 13, "5 eV": 7.0}, "plasmonic_quality_−ε1/ε2_at_633_nm": 0.11, "colour_CIELAB": {"L*": 78, "a*": 1, "b*": 8, "C*": 9}, "sunlight_absorbed_by_an_opaque_piece_percent": 45, "daylight_through_a_10_nm_film_percent": 26, "absorption_of_a_small_sphere_in_water_um2_per_um3": {"400 to 700 nm": 17, "700 to 1350 nm": 4.1}, "mean_interband_ε2_from_800_to_2500_nm": 34}, "ground_state": {"method": "r²SCAN", "program": "dft", "energy_above_hull_meV_per_atom": 0, "magnetic_order": "none"}, "notes_on_the_results": {"notes": ["The mean ε₁ first rises through zero at 0.26 eV, but with an ε₂ of 53 that is too damped to count as a plasmon. The lowest zero that is sharp, or has little loss, is the plasmon at 13.73 eV.", "Up to 8 eV, the mean ε₂ of the transitions between bands has local peaks of 45 at 0.5 eV and 36 at 1.2 eV. It is already over 1 at 0.3 eV, the lowest energy that is looked at, so no onset is given. A clear window, in which it stays under 1 just above the plasmon, is looked for only where the plasmon lies under 5 eV.", "The absorption of a small sphere of it in water has no strong, clear peak between 0.5 and 5 eV, but rises to 69 μm² per μm³ by 5 eV. The sphere's plasmon needs ε₁ near −3.5 and a small ε₂."]}, "run_times": {"this_property": ["r²SCAN single point with independent-particle optics (12 atoms, 250 k-points, 142 empty bands): 23 min on 4 vCPUs (AMD EPYC)."]}}